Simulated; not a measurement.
{"formula": "Al2SiTe", "space_group": "I-42d", "property": "point defect", "of": {"defect": "Al vacancy"}, "method": {"name": "HSE06 supercell at one k-point, with the atoms held where r²SCAN+rVV10 left them after a search in PBEsol, and corrected for its size", "program": "VASP 6.6.1, with our DFT code for the band gap and the permittivities, and pydefect 0.10.1 for the correction"}, "notes": ["Charges from +1 to −3 were calculated, in a supercell of 48 atoms whose images lie 11.1 Å apart. There, at one mean-value k-point, away from Γ, VASP relaxed 25 defect structures with PBEsol, and then, with r²SCAN+rVV10, the best at each charge that the defect held. A relaxation stops, often at its first step in the second functional, once it is predicted to gain under 4 meV more in the first or 8 meV in the second, and that gain is counted. One that runs out of steps may have up to 50 meV left. The size correction (after Kumagai and Oba) uses a static permittivity of 11.5 to 12.1 by axis.", "Only the nearest neighbours are listed, so longer bonds may be left out.", "The remaining notes are on the crystal's structure and ground state.", "The gap in r²SCAN+rVV10 is typically 20 to 30% too narrow, by our tests.", "With spin–orbit coupling a gap in r²SCAN+rVV10 is usually too narrow, so it needn't be nearer the real one than the gap without."], "caution": "Some of these results are doubtful; see the notes after them.", "values": {"host_band_gap_eV": 1.58, "stable_charges": [1, -1, -2], "transition_levels": [{"charges": "+1/-1", "above_valence_band_eV": 0.54, "below_conduction_band_eV": 1.04}, {"charges": "-1/-2", "above_valence_band_eV": 1.32, "below_conduction_band_eV": 0.27}]}, "structure": {"cell": {"a": 5.941, "c": 11.883}, "sites": [["Al", "8d", 0.2047, 0.25, 0.125], ["Si", "4a", 0, 0, 0], ["Te", "4b", 0, 0, 0.5]], "relaxed_in": "r²SCAN+rVV10", "starting_structure": "a calculated one from the Alexandria database"}, "ground_state": {"method": "r²SCAN+rVV10", "program": "our DFT code", "energy_above_hull_meV_per_atom": 41, "magnetic_order": "none"}, "notes_on_the_results": {"notes": ["VASP then ran HSE06 on five of the defect's structures and on the perfect cell, with the atoms held. Those are the states that were stable in r²SCAN or might become so, and the hybrid hasn't tested any other charge. The valence-band top is the perfect cell's highest level, moved by r²SCAN's step from its k-point to the true top, and the gap of 1.6 eV is HSE06's by our DFT code. These values leave out spin–orbit coupling, which narrows the ground state's gap by 0.12 eV.", "As the Fermi level rises through the gap, the defect's charge goes from +1 to −1, then −2. (+1/−1) lies 0.54 eV above the valence-band top and 1.04 eV below the conduction-band bottom. It takes more than one electron at once (negative U), and there the charge 0 lies 0.30 eV higher. (−1/−2) lies 1.32 eV above the valence-band top and 0.27 eV below the conduction-band bottom.", "Counting from the valence-band top, the study from r²SCAN+rVV10's energies, in the same gap, has (+1/−1) at 0.44 eV; (−1/−2) at 1.23 eV.", "At a charge of −2, with one unpaired electron and 60% of the atoms' spin on two Si, its 2 nearest Si (at first 2.43 Å away) move about 0.4 Å inwards, and its 2 nearest Te (at first 2.74 Å away) move about 0.1 Å inwards. At a charge of −1, its 2 nearest Si (at first 2.43 Å away) move about 0.55 Å inwards, and its 2 nearest Te (at first 2.74 Å away) move about 0.05 Å inwards. At a charge of +1, one Te atom nearby moves 1.8 Å towards the site, and then has 2 Si at 2.65 to 2.69 Å and 1 Al at 2.94 Å.", "At a charge of −1 or above, the vacancy's holes can bond the anions around it in many ways. So further starting structures brought those anions together, or moved one towards the empty site. The most promising new structures, if any, were also relaxed in r²SCAN+rVV10, and count where it finds them clearly lower. A still lower one isn't ruled out. That near the conduction-band bottom, and at so high a charge, (−1/−2) may not lie in the gap at all, given the error of the correction for the cell's size."], "on_the_method": {"known_error": "This sort of defect wasn't checked systematically, but donors' levels deeper than 0.1 eV were 0.3 eV from measured ones on average, and anion vacancies' 0.5 eV."}}, "run_times": {"this_property": ["Our DFT code, r²SCAN single point, 2 runs (8 atoms): 4 s (75 k-points) and 9 s (200 k-points) on 4 vCPUs.", "Our DFT code, r²SCAN single point with band energies, 3 runs (8 atoms, 75 k-points): from 5 s (bands at 6 k-points) to 8 s (bands at 22 k-points) on 4 vCPUs, summing to 20 s.", "Our DFT code, HSE06 single point with band energies (8 atoms, 75 k-points, bands at 3 k-points): 58 s on 16 vCPUs (AMD EPYC).", "Our DFT code, r²SCAN single point with band energies (8 atoms, 5×5×5 k-mesh, bands at 4 k-points): 7 s on 4 vCPUs (AMD EPYC).", "Our DFT code, r²SCAN DFPT Γ-point phonons, permittivity and Born charges with their ground state (8 atoms, 147 k-points, 8×8×8 k-mesh for the density and further k-points of its own for the field's response): 28 s on 16 vCPUs (AMD EPYC).", "pydefect, finite-size charge corrections, 34 runs: 2 to 3 s each on 4 vCPUs, summing to 78 s.", "Its runs, timed or not, include those on the perfect crystal, and the semilocal search for the defect's structures."]}}